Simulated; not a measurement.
{"formula": "Ce3Pt4", "space_group": "R-3", "property": "Bader charges", "method": {"name": "r²SCAN, with Bader's analysis of the density", "program": "our DFT code", "known_error": "In our tests on over 100 crystals, our DFT code's and VASP's mean charges of an element differed by 0.01 e in the median, and by about 0.3 e at most, in perchlorates, where our DFT code's match a calculation with all the electrons."}, "notes": ["Sites are numbered by element in the order of the structure's list, and are given only where an element's atoms differ by 0.05 e or more.", "A Bader charge is not an oxidation state: in a salt it's usually smaller, and in an alloy it also counts how the atoms share the space.", "Our own script averages the atoms' charges, and gives any maximum of the density on a bond between two like atoms of a non-metal or metalloid to those atoms.", "Electrons between the atoms, as in an electride, count as an atom's unless the density has a maximum there.", "The values leave out spin–orbit coupling.", "The remaining notes are on the crystal's structure and ground state.", "r²SCAN leaves the 4f electron of trivalent Ce at the Fermi level, which can make an insulator a metal. A partly filled 4f shell has several states in r²SCAN, and a calculation can end in one that is up to 0.1 eV per atom above the lowest.", "r²SCAN can give a metal moments that are too large, or that the real one lacks, and can choose the wrong order."], "caution": "The crystal's structure or ground state is in some doubt; see the notes after the results.", "values": {"mean_charges_e": {"Ce": 1.57, "Pt": -1.18}, "charges_of_unlike_sites_e": {"Pt1": -1.14, "Pt2": -1.05, "Pt3": -1.21}, "mean_basin_volumes_Å3": {"Ce": 19.0, "Pt": 24.6}}, "structure": {"cell": {"a": 13.697, "c": 5.741}, "sites": [["Ce", "18f", 0.0437, 0.2095, 0.241], ["Pt", "3a", 0, 0, 0], ["Pt", "3b", 0, 0, 0.5], ["Pt", "18f", 0.0565, 0.2776, 0.7212]], "relaxed_in": "r²SCAN", "starting_structure": "a calculated one from the Materials Project"}, "ground_state": {"method": "r²SCAN", "program": "our DFT code", "energy_above_hull_meV_per_atom": 4, "magnetic_order": "ferromagnetic", "kind_of_order_is_decided_in_this_method": false}, "notes_on_the_results": {"notes": ["The remaining notes are on the crystal's structure and ground state.", "The magnetic order is undecided, since the lowest states are too close to rank with confidence."]}, "run_times": {"this_property": ["Our DFT code, r²SCAN single point with Bader charges (14 atoms, 320 k-points, spin-polarised): 15 min on 16 vCPUs (AMD EPYC)."]}}